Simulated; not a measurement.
{"series": "The Si–Zr system: Hall coefficients", "what_changes": "the structure, and the share of Zr where the formulas differ", "about": "These values are gathered from the members' own records, and the series may have further members that aren't given here. A pair of members is compared in the methods that have both. The methods disagree on it if two put it in opposite orders, each by more than any stated margin, and it's otherwise too close to tell if one is within that margin. Signs are counted likewise. A percentage is null where the mean size is within the margin. Agreement between methods doesn't show that they're right.", "quantities": [{"quantity": "the mean weak-field Hall coefficient at 295 K, for equal mean free paths, in 1e-10 m³/C", "methods_and_checks": ["Plane-wave PAW DFT, on perfect crystals at zero pressure, some of which may really be disordered, or stable only at another pressure or temperature. The main method is r²SCAN. Every method takes the main one's 0 K lattice. The transport is semiclassical, and the scattering isn't calculated: all states are assumed to have equal paths. The mean is a third of the Hall tensor's trace, and is negative for electrons. Our Hall coefficients missed their lab check, which was fixed beforehand for equal paths. In 15 nonmagnetic compounds at room temperature, two of them silicides and none an aluminide, the main method's differed from the measured ones by a median 59%, with one sign wrong, and 5 of 14 elements' signs were wrong too. For equal times the compounds' differed by 57%, with no sign wrong. With the phonons' own scattering they differed by 39%, with no sign wrong, in the 14 that gave a value. Most of the measurements are of films or were read off figures, and three doubtful ones were left out. Other studies of three of our worst misses, which we looked for only afterwards, differ from those used by up to tenfold and lie nearer to ours, so these figures may overstate our errors up to twofold."], "members": [{"member": "ZrSi2 (Cmcm)", "note": "For a field along at least one axis, the Hall coefficient's sign depends on the scattering. In r²SCAN its ρλ differs 2.2-fold between directions, so a polycrystal's Hall coefficient can lie far from this mean.", "r²SCAN": -14.6, "PBEsol": -13.9, "LAK": -14.6, "HSE06": -14.7, "r²SCAN with spin–orbit coupling": -14.6}, {"member": "ZrSi (Cmcm)", "note": "For a field along at least one axis, the Hall coefficient's sign depends on the scattering.", "r²SCAN": -10.1, "PBEsol": -10.4, "LAK": -10.2, "HSE06": -10.8, "r²SCAN with spin–orbit coupling": -10.3}, {"member": "ZrSi (Pnma)", "note": "For a field along at least one axis, the Hall coefficient's sign depends on the scattering. In r²SCAN its bands' parts of the mean Hall coefficient for equal paths nearly cancel, so unequal scattering could change even its sign.", "r²SCAN": -9.03, "PBEsol": -8.82, "LAK": -9.48, "HSE06": -10.7, "r²SCAN with spin–orbit coupling": -9.59}, {"member": "Zr5Si3 (P6_3/mcm)", "note": "In HSE06 the program warned of a possible lower state, with a gap or unpaired spins, though true metals can get that warning too. None was searched for. For a field along at least one axis, the Hall coefficient's sign depends on the scattering. In r²SCAN its bands' parts of the mean Hall coefficient for equal paths nearly cancel, so unequal scattering could change even its sign. In PBEsol the Hall tensor's terms change sharply with energy, which our row of energies may not resolve, so at 295 K it may be 10% off or more.", "r²SCAN": 0.333, "PBEsol": -0.101, "LAK": 0.575, "HSE06": 4.17, "r²SCAN with spin–orbit coupling": 0.368}, {"member": "Zr2Si (I4/mcm)", "note": "For a field along at least one axis, the Hall coefficient's sign depends on the scattering. In r²SCAN its bands' parts of the mean Hall coefficient for equal paths nearly cancel, so unequal scattering could change even its sign. In r²SCAN its ρλ differs 2.4-fold between directions, so a polycrystal's Hall coefficient can lie far from this mean.", "r²SCAN": 2.87, "PBEsol": 2.85, "LAK": 3.03, "HSE06": 3.36, "r²SCAN with spin–orbit coupling": 2.86}], "agreement": {"margin": 0.05, "all methods": {"on_each_member's_sign": {"agree": 4, "disagree": 1}, "on_each_pair's_order": {"agree": 9, "disagree": 1}}, "PBEsol against r²SCAN": {"on_each_member's_sign": {"agree": 4, "disagree": 1}, "on_each_pair's_order": {"agree": 10, "disagree": 0}, "mean_difference": 0.0312, "mean_absolute_difference_as_percent_of_the_mean_size": 4.5, "mean_absolute_difference_in_changes_between_members_as_percent_of_their_mean_size": 6.1}, "LAK against r²SCAN": {"on_each_member's_sign": {"agree": 5, "disagree": 0}, "on_each_pair's_order": {"agree": 10, "disagree": 0}, "mean_difference": -0.0296, "mean_absolute_difference_as_percent_of_the_mean_size": 2.6, "mean_absolute_difference_in_changes_between_members_as_percent_of_their_mean_size": 3.6}, "HSE06 against r²SCAN": {"on_each_member's_sign": {"agree": 5, "disagree": 0}, "on_each_pair's_order": {"agree": 9, "disagree": 1}, "mean_difference": 0.371, "mean_absolute_difference_as_percent_of_the_mean_size": 18.4, "mean_absolute_difference_in_changes_between_members_as_percent_of_their_mean_size": 26.9}, "r²SCAN with spin–orbit coupling against r²SCAN": {"on_each_member's_sign": {"agree": 5, "disagree": 0}, "on_each_pair's_order": {"agree": 10, "disagree": 0}, "mean_difference": -0.147, "mean_absolute_difference_as_percent_of_the_mean_size": 2.2, "mean_absolute_difference_in_changes_between_members_as_percent_of_their_mean_size": 3.1}}}, {"quantity": "the mean weak-field Hall coefficient at 295 K, for equal relaxation times, in 1e-10 m³/C", "methods_and_checks": ["Plane-wave PAW DFT, on perfect crystals at zero pressure, some of which may really be disordered, or stable only at another pressure or temperature. The main method is r²SCAN. Every method takes the main one's 0 K lattice. The transport is semiclassical, and the scattering isn't calculated: all states are assumed to have equal times. The mean is a third of the Hall tensor's trace, and is negative for electrons. Our Hall coefficients missed their lab check, which was fixed beforehand for equal paths. In 15 nonmagnetic compounds at room temperature, two of them silicides and none an aluminide, the main method's differed from the measured ones by a median 59%, with one sign wrong, and 5 of 14 elements' signs were wrong too. For equal times the compounds' differed by 57%, with no sign wrong. With the phonons' own scattering they differed by 39%, with no sign wrong, in the 14 that gave a value. Most of the measurements are of films or were read off figures, and three doubtful ones were left out. Other studies of three of our worst misses, which we looked for only afterwards, differ from those used by up to tenfold and lie nearer to ours, so these figures may overstate our errors up to twofold."], "members": [{"member": "ZrSi2 (Cmcm)", "note": "For a field along at least one axis, the Hall coefficient's sign depends on the scattering. In r²SCAN its ρλ differs 2.2-fold between directions, so a polycrystal's Hall coefficient can lie far from this mean.", "r²SCAN": -12.1, "PBEsol": -11.6, "LAK": -12.1, "HSE06": -12.1, "r²SCAN with spin–orbit coupling": -12.1}, {"member": "ZrSi (Cmcm)", "note": "For a field along at least one axis, the Hall coefficient's sign depends on the scattering.", "r²SCAN": -11.1, "PBEsol": -11.2, "LAK": -11.2, "HSE06": -11.8, "r²SCAN with spin–orbit coupling": -11.2}, {"member": "ZrSi (Pnma)", "note": "For a field along at least one axis, the Hall coefficient's sign depends on the scattering. In r²SCAN its bands' parts of the mean Hall coefficient for equal paths nearly cancel, so unequal scattering could change even its sign.", "r²SCAN": -16.3, "PBEsol": -16.0, "LAK": -16.8, "HSE06": -18.2, "r²SCAN with spin–orbit coupling": -17.9}, {"member": "Zr5Si3 (P6_3/mcm)", "note": "In HSE06 the program warned of a possible lower state, with a gap or unpaired spins, though true metals can get that warning too. None was searched for. For a field along at least one axis, the Hall coefficient's sign depends on the scattering. In r²SCAN its bands' parts of the mean Hall coefficient for equal paths nearly cancel, so unequal scattering could change even its sign. In PBEsol the Hall tensor's terms change sharply with energy, which our row of energies may not resolve, so at 295 K it may be 10% off or more.", "r²SCAN": 3.83, "PBEsol": 3.72, "LAK": 3.98, "HSE06": 5.73, "r²SCAN with spin–orbit coupling": 3.92}, {"member": "Zr2Si (I4/mcm)", "note": "For a field along at least one axis, the Hall coefficient's sign depends on the scattering. In r²SCAN its bands' parts of the mean Hall coefficient for equal paths nearly cancel, so unequal scattering could change even its sign. In r²SCAN its ρλ differs 2.4-fold between directions, so a polycrystal's Hall coefficient can lie far from this mean.", "r²SCAN": 6.17, "PBEsol": 4.97, "LAK": 7.26, "HSE06": 7.94, "r²SCAN with spin–orbit coupling": 6.1}], "agreement": {"margin": 0.05, "all methods": {"on_each_member's_sign": {"agree": 5, "disagree": 0}, "on_each_pair's_order": {"agree": 10, "disagree": 0}}, "PBEsol against r²SCAN": {"on_each_member's_sign": {"agree": 5, "disagree": 0}, "on_each_pair's_order": {"agree": 10, "disagree": 0}, "mean_difference": -0.122, "mean_absolute_difference_as_percent_of_the_mean_size": 4.5, "mean_absolute_difference_in_changes_between_members_as_percent_of_their_mean_size": 6.3}, "LAK against r²SCAN": {"on_each_member's_sign": {"agree": 5, "disagree": 0}, "on_each_pair's_order": {"agree": 10, "disagree": 0}, "mean_difference": 0.128, "mean_absolute_difference_as_percent_of_the_mean_size": 3.7, "mean_absolute_difference_in_changes_between_members_as_percent_of_their_mean_size": 5.6}, "HSE06 against r²SCAN": {"on_each_member's_sign": {"agree": 5, "disagree": 0}, "on_each_pair's_order": {"agree": 10, "disagree": 0}, "mean_difference": 0.214, "mean_absolute_difference_as_percent_of_the_mean_size": 12.7, "mean_absolute_difference_in_changes_between_members_as_percent_of_their_mean_size": 16.5}, "r²SCAN with spin–orbit coupling against r²SCAN": {"on_each_member's_sign": {"agree": 5, "disagree": 0}, "on_each_pair's_order": {"agree": 10, "disagree": 0}, "mean_difference": -0.336, "mean_absolute_difference_as_percent_of_the_mean_size": 3.8, "mean_absolute_difference_in_changes_between_members_as_percent_of_their_mean_size": 5.7}}}, {"quantity": "the mean weak-field Hall coefficient at 295 K, for the phonons' own scattering, in 1e-10 m³/C", "methods_and_checks": ["Plane-wave PAW DFT, on perfect crystals at zero pressure, some of which may really be disordered, or stable only at another pressure or temperature. The main method is r²SCAN. The linearised Boltzmann equation was solved at 295 K, at each functional's own 0 K lattice and without spin–orbit coupling, with harmonic phonons and their couplings from density-functional perturbation theory. It leaves out thermal expansion, anharmonicity, defects and all other scattering. The mean is a third of the Hall tensor's trace, and is negative for electrons. Our Hall coefficients missed their lab check, which was fixed beforehand for equal paths. In 15 nonmagnetic compounds at room temperature, two of them silicides and none an aluminide, the main method's differed from the measured ones by a median 59%, with one sign wrong, and 5 of 14 elements' signs were wrong too. For equal times the compounds' differed by 57%, with no sign wrong. With the phonons' own scattering they differed by 39%, with no sign wrong, in the 14 that gave a value. Most of the measurements are of films or were read off figures, and three doubtful ones were left out. Other studies of three of our worst misses, which we looked for only afterwards, differ from those used by up to tenfold and lie nearer to ours, so these figures may overstate our errors up to twofold."], "members": [{"member": "ZrSi2 (Cmcm)", "note": "In r²SCAN its ρλ differs 2.2-fold between directions, so a polycrystal's Hall coefficient can lie far from this mean.", "r²SCAN": -12.4}, {"member": "ZrSi (Cmcm)", "r²SCAN": -8.93, "PBEsol": -8.56, "RPBE": -9.3}, {"member": "ZrSi (Pnma)", "r²SCAN": -16.5}, {"member": "Zr2Si (I4/mcm)", "note": "In r²SCAN its ρλ differs 2.4-fold between directions, so a polycrystal's Hall coefficient can lie far from this mean.", "r²SCAN": 6.68}]}, {"quantity": "the transverse magnetoresistance at 295 K, in 10 T and for a path of 10 nm, in %", "methods_and_checks": ["Plane-wave PAW DFT, on perfect crystals at zero pressure, some of which may really be disordered, or stable only at another pressure or temperature. The main method is r²SCAN. Every method takes the main one's 0 K lattice. The transport is semiclassical, and the scattering isn't calculated: all states are assumed to have equal paths. It's a mean over three axes at right angles, and has no lab check."], "members": [{"member": "ZrSi2 (Cmcm)", "r²SCAN": 1.6, "PBEsol": 1.5, "LAK": 1.5, "HSE06": 1.5, "r²SCAN with spin–orbit coupling": 1.7}, {"member": "ZrSi (Cmcm)", "r²SCAN": 2.2, "PBEsol": 2.1, "LAK": 2.2, "HSE06": 2.3, "r²SCAN with spin–orbit coupling": 2.0}, {"member": "ZrSi (Pnma)", "r²SCAN": 4.1, "PBEsol": 3.8, "LAK": 4.2, "HSE06": 4.5, "r²SCAN with spin–orbit coupling": 4.1}, {"member": "Zr5Si3 (P6_3/mcm)", "note": "In HSE06 the program warned of a possible lower state, with a gap or unpaired spins, though true metals can get that warning too. None was searched for.", "r²SCAN": 1.6, "PBEsol": 1.6, "LAK": 1.5, "HSE06": 1.4, "r²SCAN with spin–orbit coupling": 1.7}, {"member": "Zr2Si (I4/mcm)", "r²SCAN": 2.1, "PBEsol": 2.0, "LAK": 2.2, "HSE06": 2.3, "r²SCAN with spin–orbit coupling": 2.0}], "agreement": {"margin": 0.01, "all methods": {"on_each_member's_sign": {"agree": 5, "disagree": 0}, "on_each_pair's_order": {"agree": 8, "disagree": 1, "too_close_to_tell": 1}}, "PBEsol against r²SCAN": {"on_each_member's_sign": {"agree": 5, "disagree": 0}, "on_each_pair's_order": {"agree": 9, "disagree": 0, "too_close_to_tell": 1}, "mean_difference": -0.12, "mean_absolute_difference_as_percent_of_the_mean_size": 5.2, "mean_absolute_difference_in_changes_between_members_as_percent_of_their_mean_size": 10.7}, "LAK against r²SCAN": {"on_each_member's_sign": {"agree": 5, "disagree": 0}, "on_each_pair's_order": {"agree": 8, "disagree": 0, "too_close_to_tell": 2}, "mean_difference": 0.0, "mean_absolute_difference_as_percent_of_the_mean_size": 3.4, "mean_absolute_difference_in_changes_between_members_as_percent_of_their_mean_size": 10.7}, "HSE06 against r²SCAN": {"on_each_member's_sign": {"agree": 5, "disagree": 0}, "on_each_pair's_order": {"agree": 8, "disagree": 0, "too_close_to_tell": 2}, "mean_difference": 0.08, "mean_absolute_difference_as_percent_of_the_mean_size": 8.6, "mean_absolute_difference_in_changes_between_members_as_percent_of_their_mean_size": 26.8}, "r²SCAN with spin–orbit coupling against r²SCAN": {"on_each_member's_sign": {"agree": 5, "disagree": 0}, "on_each_pair's_order": {"agree": 8, "disagree": 0, "too_close_to_tell": 2}, "mean_difference": -0.02, "mean_absolute_difference_as_percent_of_the_mean_size": 4.3, "mean_absolute_difference_in_changes_between_members_as_percent_of_their_mean_size": 14.3}}}]}